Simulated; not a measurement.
{"formula": "RhPt3Cu", "space_group": "P2_1/m", "property": "band gap", "method": {"name": "HSE06, without phonons or spin–orbit coupling", "program": "dft", "known_error": "In our tests HSE06 closed several narrow gaps, of up to 0.3 eV, and an optical one of 0.75 eV. A zero can also be false where the real crystal has a lower symmetry."}, "notes": ["The remaining notes are on the crystal's structure and ground state.", "The magnetic orders were compared without spin–orbit coupling, which is strong on Rh, and can change which is lowest.", "r²SCAN can give a metal moments that are too large, or that the real one lacks, and can choose the wrong order."], "caution": "The crystal's structure or ground state is in some doubt; see the notes after the results.", "structure": {"cell": {"a": 4.691, "b": 4.526, "c": 7.172, "beta": 108.89}, "sites": [["Rh", "2e", 0.131, 0.25, 0.1026], ["Pt", "2e", 0.3311, 0.25, 0.4919], ["Pt", "2e", 0.5399, 0.25, 0.9035], ["Pt", "2e", 0.9412, 0.25, 0.7019], ["Cu", "2e", 0.7327, 0.25, 0.301]], "relaxed_in": "r²SCAN", "starting_structure": "a calculated one from the Alexandria database"}, "values": {"band_gap_eV": 0.0}, "ground_state": {"method": "r²SCAN", "program": "dft", "energy_above_hull_meV_per_atom": 89, "band_gap_eV": 0.0, "band_gap_with_spin_orbit_eV": 0.0, "magnetic_order": "ferromagnetic", "kind_of_order_is_decided_in_this_method": false}, "notes_on_the_results": {"notes": ["Neither spin has a gap at the Fermi level in HSE06.", "The remaining notes are on the crystal's structure and ground state.", "The magnetic order is undecided, since the lowest states are too close to rank with confidence."]}, "run_times": {"this_property": ["HSE06 single point with band energies (10 atoms, 96 k-points, bands at 16 k-points, spin-polarised): 2.6 min on 16 vCPUs (Intel Xeon).", "HSE06 single point (10 atoms, 96 k-points, spin-polarised): 48 s on 16 vCPUs (AMD EPYC).", "Together these used 54 vCPU-minutes."]}}